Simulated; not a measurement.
{"formula": "WMo2Te2Se4", "space_group": "P3m1", "property": "dielectric response", "method": {"name": "r²SCAN perturbation theory for the field, and r²SCAN+rVV10 finite displacements for the vibrations, at 0 K", "program": "dft", "known_error": "In our tests against measurements, in r²SCAN, electronic permittivities over 5, in transition metals' compounds, were typically 16% too high (12 crystals), and static ones under 20 in those compounds were 13% off (10, mostly measured at room temperature)."}, "notes": ["In our tests on crystals that have gaps under 1.5 eV and no Pb or Bi, the electronic permittivity was up to 40% off.", "The indices and the reflectance, at normal incidence, hold well below the gap and above the vibrations, and the polarisability is by Clausius and Mossotti's relation. A single permittivity is a mean over directions, and the single index and the reflectance follow from the mean electronic permittivity. The principal indices are listed lowest first, and the birefringence is their spread.", "Tensors have x along a and y in the plane of a and b, and a Born tensor is that of the atom at its site's listed position, with a row for each direction of the field. An element's sites are numbered in the structure's order.", "The listed frequencies are harmonic, at Γ and transverse, with each degenerate set given once. Stability away from Γ wasn't calculated.", "The values leave out spin–orbit coupling.", "The remaining notes are on the crystal's structure and ground state.", "Without spin–orbit coupling, a narrow gap in r²SCAN+rVV10 of a compound of Sb, Te, Hg or Tl can be too wide as well as too narrow."], "caution": "Some of these results are doubtful; see the notes after them.", "values": {"static_permittivity": 13.6, "electronic_permittivity": 13.1, "ionic_permittivity": 0.54, "refractive_index": 3.62, "principal_refractive_indices": [2.484, 4.071, 4.071], "birefringence": 1.587, "reflectance_below_the_gap": 0.322, "electronic_polarisability_Å3_per_formula_unit": 39.4, "static_permittivity_tensor": [[17.4, 0, 0], [0, 17.4, 0], [0, 0, 6.23]], "electronic_permittivity_tensor": [[16.6, 0, 0], [0, 16.6, 0], [0, 0, 6.17]], "born_charges_e": [{"site": "W", "mean": -0.85, "tensor": [[-0.99, 0, 0], [0, -0.99, 0], [0, 0, -0.58]]}, {"site": "Mo1", "mean": -2.42, "tensor": [[-3.24, 0, 0], [0, -3.24, 0], [0, 0, -0.78]]}, {"site": "Mo2", "mean": -1.28, "tensor": [[-1.53, 0, 0], [0, -1.53, 0], [0, 0, -0.79]]}, {"site": "Te1", "mean": 1.2, "tensor": [[1.61, 0, 0], [0, 1.61, 0], [0, 0, 0.39]]}, {"site": "Te2", "mean": 1.19, "tensor": [[1.62, 0, 0], [0, 1.62, 0], [0, 0, 0.33]]}, {"site": "Se1", "mean": 0.66, "tensor": [[0.77, 0, 0], [0, 0.77, 0], [0, 0, 0.44]]}, {"site": "Se2", "mean": 0.64, "tensor": [[0.77, 0, 0], [0, 0.77, 0], [0, 0, 0.4]]}, {"site": "Se3", "mean": 0.43, "tensor": [[0.49, 0, 0], [0, 0.49, 0], [0, 0, 0.29]]}, {"site": "Se4", "mean": 0.43, "tensor": [[0.5, 0, 0], [0, 0.5, 0], [0, 0, 0.29]]}], "infrared_active_frequencies_cm-1": [4, 21, 28, 36, 120, 165, 171, 177, 241, 242, 244, 251, 279, 297, 302, 347], "permittivity_that_each_adds": [0.0, 0.0, 0.0, 0.0, 0.0, 0.0, 0.0, 0.0, 0.01, 0.43, 0.0, 0.0, 0.08, 0.01, 0.0, 0.01], "other_optical_frequencies_cm-1": [], "highest_polar_longitudinal_frequency_cm-1": 347}, "structure": {"cell": {"a": 3.375, "c": 20.889}, "sites": [["W", "1a", 0, 0, 0], ["Mo", "1a", 0, 0, 0.3604], ["Mo", "1b", "1/3", "2/3", 0.689], ["Te", "1b", "1/3", "2/3", 0.2714], ["Te", "1b", "1/3", "2/3", 0.4494], ["Se", "1a", 0, 0, 0.6107], ["Se", "1a", 0, 0, 0.7673], ["Se", "1b", "1/3", "2/3", 0.0785], ["Se", "1b", "1/3", "2/3", 0.9215]], "relaxed_in": "r²SCAN+rVV10", "starting_structure": "a calculated one from the Alexandria database"}, "ground_state": {"method": "r²SCAN+rVV10", "program": "dft", "energy_above_hull_meV_per_atom": 39, "magnetic_order": "none"}, "notes_on_the_results": {"notes": ["The least direct gap is only 0.68 eV in r²SCAN+rVV10, whose gaps are usually too narrow, so the electronic permittivity and the figures that grow with it may be too large. In our tests r²SCAN's ε∞ was 7% above measurement in GaAs, but 29% in Cu₂O, whose band edge has d states.", "Of the 0.54 that the ions add to the mean permittivity, 0.43 comes from the vibration at 242 cm⁻¹ (kinetic energy 72% Mo and 27% Te) and 0.08 from that at 279 cm⁻¹ (62% Mo and 38% Se). The polar vibrations' mean frequency, weighted by what each adds and taken over inverse squares, is 249 cm⁻¹. That leaves out those under 242 cm⁻¹, which together add only 0.01.", "The lowest optical vibration's kinetic energy is 35% Te, 28% W, 24% Se and 13% Mo, and the highest one's 62% Mo and 38% Se.", "The lowest frequency is too near zero to tell whether the crystal would distort, since for such a vibration a real one under 20 cm⁻¹ can't be told from an imaginary one.", "In this method a strain lowers the structure's energy, so it is mechanically unstable, and these values are for it undistorted."]}, "run_times": {"this_property": ["r²SCAN+rVV10 finite-difference Γ-point phonons with their ground state (9 atoms, 242 k-points): 2.7 min on 16 vCPUs (Intel Xeon).", "r²SCAN DFPT permittivity and Born charges with their ground state (9 atoms, 242 k-points, further k-points of its own for the field's response): 69 s on 16 vCPUs (Intel Xeon).", "Together these used 62 vCPU-minutes."]}}